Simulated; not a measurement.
{"formula": "Y3Rh5Si2", "space_group": "P4/mbm", "property": "orbital make-up of the electronic states", "method": {"name": "r²SCAN, with Löwdin's projections of the states", "program": "our DFT code", "known_error": "In our tests on 61 crystals, our DFT code and VASP agreed within 0.05 eV on a centre and 1 point on a share nine times in ten, but another choice of orbitals often changes a share by 10 to 60% of itself, and typically moves a centre by 0.1 eV, or by 0.3 for an early metal's d and 0.7 for a metal's p."}, "notes": ["Our DFT code projects the states on free atoms' orbitals, made orthogonal by Löwdin's method, and our own script averages over energy, so counts and shares are approximate.", "A shell's centre is the mean energy of the middle 80% of its filled states, over all its element's atoms, and its marks are the means around their 10% and 90% points. Its count includes its share of the bonds, so a formally empty shell has one too.", "Energies are from the Fermi level, and states are counted down to −12 eV, or −17 for Y 4d and Si 3p. A shell may have gaps between its marks, so its centre is a mean and needn't be a level. Weight in a distant band can pull a mark far out, and the centre too.", "Densities of states are of both spins, and are converged to about 5%, except beside narrow peaks and in dips. Those at the Fermi level are averaged over about 0.1 eV, so beside a steep edge they take in its tail.", "The rest of the states lies in shells that aren't named, such as most elements' outer s, or in no orbital, as between the atoms. Most metals' empty p shells aren't projected on, so their neighbours' counts and shares take in part of that weight.", "The d shell of Y is wide enough to take in part of the neighbours' states, so its weight in the filled states and at the Fermi level can be too high."], "structure": {"cell": {"a": 9.966, "c": 3.508}, "sites": [["Y", "2a", 0, 0, 0], ["Y", "4g", 0.1744, 0.6744, 0], ["Rh", "2c", 0, 0.5, 0.5], ["Rh", "8j", 0.0705, 0.2242, 0.5], ["Si", "4g", 0.3783, 0.8783, 0]], "relaxed_in": "r²SCAN", "starting_structure": "a calculated one from the Alexandria database"}, "values": {"filled_shells": {"Y 4d": {"electrons_per_atom": 2.0, "centre_eV": -2.6, "lower_mark_eV": -5.6, "upper_mark_eV": -0.6}, "Rh 4d": {"electrons_per_atom": 8.4, "centre_eV": -2.9, "lower_mark_eV": -4.9, "upper_mark_eV": -1.5}, "Si 3p": {"electrons_per_atom": 2.7, "centre_eV": -4.47, "lower_mark_eV": -6.0, "upper_mark_eV": -1.3}}, "states_at_the_fermi_level_per_eV_per_atom": 0.27, "mean_states_per_eV_per_atom_in_ranges_from_the_fermi_level": {"−1.5 to 0 eV": 0.45, "−0.3 to 0 eV": 0.3, "0 to 0.3 eV": 0.3, "0 to 1.5 eV": 0.62}, "shares_at_the_fermi_level_percent": {"Rh 4d": 41, "Y 4d": 25, "Si 3p": 11, "the rest": 22}, "states_at_the_fermi_level_per_eV_per_atom_of_its_element": {"Y 4d": 0.23, "Rh 4d": 0.22, "Si 3p": 0.16}}, "ground_state": {"method": "r²SCAN", "program": "our DFT code", "energy_above_hull_meV_per_atom": 17, "magnetic_order": "none"}, "notes_on_the_results": {"notes": ["Within 1.5 eV of the Fermi level the density of states, per eV and atom and averaged over about 0.1 eV, is highest (0.99) at +1.20 eV. Within 1.5 eV of the Fermi level it is lowest (0.27) at −0.05 eV."]}, "run_times": {"this_property": ["Our DFT code, r²SCAN single point with density of states (20 atoms, 160 k-points, 931-point k-mesh for the density of states): 79 s on 16 vCPUs (Intel Xeon)."]}}